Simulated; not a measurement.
{"subject": "Diffusion of one Zr adatom at an A step (with a square microfacet) of Pt(111)", "series": ["Adatoms at an A step (with a square microfacet) of Pt(111), in which the adatom changes", "Zr adatoms at an A step (with a square microfacet) of metals' close-packed faces, in which the substrate's metal changes"], "substrate": "The cell has Pt₈₀ and one adatom, in 11.08 × 11.42 Å at 90°, and is 24.5 Å high. It was cut from the fcc crystal (a = 3.918 Å in PBEsol), with close-packed rows along x, and its lowest 40 atoms are held. The slab is the vicinal (3 2 2) face, whose straight steps have no kinks and lie only four or five rows apart. The clean slab was relaxed in each semilocal method, also from one random shake, which found nothing lower by over 0.02 eV. No other reconstruction was tried, whatever the real face does.", "method": {"PBEsol": "Plane-wave PAW in the DFT code, with a cutoff of 420 eV (the middle of a smooth one), 3 × 3 k-points centred on Γ, Gaussian smearing of 0.15 eV extrapolated to zero, and a dipole correction. Sites and saddles were run without spin, unless a test of each found a lower magnetic state. Each site and saddle is converged to 0.03 eV/Å on DFT's own forces, and each saddle's DFT curvature along its path is negative or nearly zero, unless a doubt says otherwise. Forces had an SCF tolerance of 1e-6 eV an atom, which is looser than the default. Each energy had the default, and the program's search for lower electronic states. In a magnetic slab that search keeps the order of the slab's moments.", "r²SCAN+rVV10": "Converged in the same way at its own lattice constant (+0.2%), with a cutoff of 570 eV. Its points began at PBEsol's, and it had no search of its own for other sites or paths.", "RPBE": "Converged in the same way at its own lattice constant (+1.9%), with a cutoff of 420 eV. Its points began at PBEsol's, and it had no search of its own for other sites or paths.", "search": "The learned potential PET-MAD-S v1.6.0 and then PET-OMAD-S v1.0.0, corrected to this case's 41 PBEsol points, proposed the structures. From 20 unlike places it found 5 sites and traced 4 paths between sites, and 2 exchanges with one surface atom, of which DFT followed the lowest if it came within about 0.6 eV of the hops. Every energy here is DFT's, but which sites a saddle joins, and the stability of each point in other directions, rest on that corrected potential.", "left_out": "The energies have no zero-point or thermal part, and no spin–orbit coupling. The cell is neutral, and the surface has no defects but those named."}, "known_errors": ["Against 5 measured barriers along steps, r²SCAN+rVV10's median error is 35% (0.27 eV), and against 10 measured Ehrlich–Schwoebel barriers it is 0.15 eV (120% of their mean size), with 0.68 eV the worst. PBEsol's are 39% and 136%, and RPBE's 30% and 98%. Always guessing the median measured value would err by 18% and 0.05 eV (44%), so both miss our marks. It was noticed afterwards that one measured descent probably counts from a trap at the step's brink. Counted so, r²SCAN+rVV10's median error falls to 0.10 eV (85%), which still misses. Real steps have kinks, at which descent can be easier. On flat faces, mostly of metals, r²SCAN+rVV10's barriers have a median error of 26% against 87 measurements, which misses our mark of 20%.", "Against 26 measured adsorption energies of metal atoms, nearly all on metals, r²SCAN+rVV10's median error is 26% (0.53 eV; always guessing the measured median gives 15%), and it binds too strongly in 21. That misses our mark of 10%.", "A harder search from other starts, begun on another potential, was made for 7 random cases of this sort (1 slower one had not ended, and may do worse). It changed none of 27 barriers by over 0.03 eV, and 1 more had a value in only one of the searches. Rearranged structures are only met by chance, and it met one over 0.1 eV below the usual search's lowest in none of those cases.", "In 4 random cases at steps, one more layer with a finer k-mesh and more vacuum changed barriers by a mean of 0.02 eV (4% of their mean size) and at most 0.05 eV, and adsorption energies by a mean of 0.01 eV (1% or less of their mean size) and at most 0.01 eV. It changed one case's Ehrlich–Schwoebel barriers by more, from +0.09 to -0.06 eV by a hop, and from -0.07 to -0.16 by exchange. Wider terraces weren't tried. "], "meanings": "An adsorption energy is from the clean slab and the free atom, and is negative where the atom binds. The terrace's hop runs along the step, between the first and second rows behind the edge's own. A barrier for descending counts from the lowest site at the brink, or from the terrace's if the brink has none. An Ehrlich–Schwoebel barrier is the descent's saddle less that of the terrace's hop. In an exchange the adatom takes the place of an atom of the edge, and pushes it out to the step's foot. Exchange on the terrace and along the foot isn't covered, though on some (100) faces it is the terrace's easier move.", "doubts": ["Some of these results are doubtful; see the notes after them."], "energies_eV": {"barrier for hopping on the terrace": {"PBEsol": 0.171, "r²SCAN+rVV10": 0.138, "RPBE": 0.134}, "barrier for hopping along the step's foot": {"PBEsol": 0.767, "r²SCAN+rVV10": 0.716, "RPBE": 0.7}, "barrier for descending by a hop": {"PBEsol": 0.976, "r²SCAN+rVV10": 0.967, "RPBE": 0.905}, "Ehrlich–Schwoebel barrier, by a hop": {"PBEsol": 0.835, "RPBE": 0.812}, "barrier for descending by exchange": {"PBEsol": 0.12, "r²SCAN+rVV10": 0.046, "RPBE": 0.028}, "Ehrlich–Schwoebel barrier, by exchange": {"PBEsol": -0.021, "RPBE": -0.065}, "energy at the step's foot, from the terrace": {"PBEsol": -1.486, "RPBE": -1.292}, "adsorption energy at the step's foot": {"PBEsol": -9.986, "r²SCAN+rVV10": -9.364, "RPBE": -8.596}, "adsorption energy in the rearranged structure": {"PBEsol": -10.086}}, "agreement_between_methods": ["The barrier for hopping along the step's foot spans 0.067 eV among these 3 methods, or 9% of their mean size.", "The adsorption energy at the step's foot spans 1.390 eV among these 3 methods, or 15% of their mean size.", "Of descent by a hop and descent by exchange, descent by exchange is lower in PBEsol, r²SCAN+rVV10 and RPBE.", "They agree on the sign of each energy that more than one of them gives."], "rates_per_second": {"about": "At 25, 100, 250 and 400 °C, for crossing one copy of that saddle from the site that its barrier counts from, by transition-state theory with no tunnelling or recrossing. Every method takes PBEsol's prefactors, which treat the adatom alone, on a held slab, as a quantum harmonic oscillator. The prefactors haven't been checked against measurements, and an error of 0.1 eV in a barrier changes a rate 49-fold at 25 °C and 5.6-fold at 400 °C.", "hopping on the terrace": {"prefactor": "3.0e12, 3.0e12, 3.0e12, 3.0e12 (from vibrations of 3.7, 3.7 and 7.6 THz at the site, and 4.7 and 7.5 THz across the saddle)", "note": "The barrier is under 3 kT from 250 °C in RPBE, and from 400 °C in PBEsol and r²SCAN+rVV10. The motion is then no longer by separate hops, and the rate is only a scale.", "PBEsol": "3.8e9, 1.5e10, 6.7e10, 1.6e11", "r²SCAN+rVV10": "1.4e10, 4.1e10, 1.4e11, 2.7e11", "RPBE": "1.6e10, 4.6e10, 1.5e11, 2.9e11", "fastest_over_slowest": "4.2, 3.2, 2.3, 1.9"}, "hopping along the step's foot": {"prefactor": "4.3e12, 4.2e12, 4.2e12, 4.2e12 (from vibrations of 3.8, 3.9 and 6.5 THz at the site, and 3.4 and 6.9 THz across the saddle)", "PBEsol": "4.6e-1, 1.9e2, 1.7e5, 7.6e6", "r²SCAN+rVV10": "3.4e0, 9.0e2, 5.3e5, 1.8e7", "RPBE": "6.3e0, 1.5e3, 7.6e5, 2.4e7", "fastest_over_slowest": "14, 8, 4.4, 3.2"}, "descending by a hop": {"prefactor": "2.4e12, 2.4e12, 2.4e12, 2.4e12 (from vibrations of 3.5, 3.7 and 7.4 THz at the site, and 5.5 and 7.1 THz across the saddle)", "PBEsol": "7.6e-5, 1.6e-1, 9.5e2, 1.2e5", "r²SCAN+rVV10": "1.1e-4, 2.1e-1, 1.2e3, 1.4e5", "RPBE": "1.2e-3, 1.4e0, 4.6e3, 4.0e5", "fastest_over_slowest": "16, 9.1, 4.8, 3.4"}, "descending by exchange": {"prefactor": "3.0e12, 3.0e12, 3.0e12, 3.0e12 (assumed to be that for hopping on the terrace, so these rates may be tenfold off or more)", "note": "The barrier is under 3 kT from 25 °C in r²SCAN+rVV10 and RPBE, and from 250 °C in PBEsol. The motion is then no longer by separate hops, and the rate is only a scale.", "PBEsol": "2.8e10, 7.1e10, 2.1e11, 3.7e11", "r²SCAN+rVV10": "5.0e11, 7.1e11, 1.1e12, 1.3e12", "RPBE": "1.0e12, 1.2e12, 1.6e12, 1.8e12", "fastest_over_slowest": "36, 17, 7.7, 4.9"}}, "sites_and_saddles_in_PBEsol": {"terrace site": {"nearest_neighbours_A": "3 Pt at 2.45", "distance_beyond_the_edge's_row_A": -3.02, "height_over_the_edge's_row_A": 1.99, "most_displaced_atom_of_the_slab": "Pt, by 0.19 Å", "adatom's_Bader_charge_e": 1.52, "adatom's_Hirshfeld_moment_muB": 0.0, "change_in_the_work_function_eV": -1.3, "atoms_around_the_adatom_A": "Zr 0.00 0.00 0.00; Pt 0.00 1.30 -2.08; Pt -1.49 -1.16 -1.55; Pt 1.49 -1.16 -1.55; Pt 0.00 -3.41 -1.33; Pt 2.79 1.19 -2.09; Pt -2.79 1.19 -2.09; Pt 0.00 -0.89 -3.99"}, "saddle on the terrace": {"energy_over_the_terrace_site_eV": 0.171, "nearest_neighbours_A": "2 Pt at 2.40, 1 Pt at 2.68", "distance_beyond_the_edge's_row_A": -3.51, "height_over_the_edge's_row_A": 1.97, "most_displaced_atom_of_the_slab": "Pt, by 0.28 Å", "adatom's_Bader_charge_e": 1.54, "adatom's_Hirshfeld_moment_muB": 0.0, "change_in_the_work_function_eV": -1.23, "adatom's_rough_share_of_the_motion_along_the_path": 0.81, "atoms_around_the_adatom_A": "Zr 0.00 0.00 0.00; Pt 0.64 -1.78 -1.48; Pt -0.96 0.87 -2.02; Pt 1.88 0.70 -1.79; Pt -2.18 -1.51 -1.38; Pt 0.52 3.04 -2.43; Pt 3.35 -1.61 -1.53; Pt -0.85 -1.36 -3.86"}, "site at the brink": {"energy_over_the_terrace_site_eV": 0.03, "nearest_neighbours_A": "1 Pt at 2.45, 2 Pt at 2.46", "distance_beyond_the_edge's_row_A": -0.64, "height_over_the_edge's_row_A": 1.87, "most_displaced_atom_of_the_slab": "Pt, by 0.22 Å", "adatom's_Bader_charge_e": 1.47, "adatom's_Hirshfeld_moment_muB": 0.0, "change_in_the_work_function_eV": -1.31, "atoms_around_the_adatom_A": "Zr 0.00 0.00 0.00; Pt 0.00 1.37 -2.03; Pt -1.48 -1.15 -1.58; Pt 1.49 -1.15 -1.58; Pt -2.76 1.24 -1.99; Pt 2.77 1.24 -1.99; Pt 0.00 -0.96 -3.90"}, "saddle of the descent by a hop": {"energy_over_the_terrace_site_eV": 1.005, "nearest_neighbours_A": "2 Pt at 2.34", "distance_beyond_the_edge's_row_A": 0.92, "height_over_the_edge's_row_A": 1.57, "most_displaced_atom_of_the_slab": "Pt, by 0.27 Å", "adatom's_Bader_charge_e": 1.42, "adatom's_Hirshfeld_moment_muB": 0.0, "change_in_the_work_function_eV": -1.41, "adatom's_rough_share_of_the_motion_along_the_path": 0.91, "atoms_around_the_adatom_A": "Zr 0.00 0.00 0.00; Pt 1.61 0.48 -1.62; Pt -1.61 0.48 -1.62; Pt 0.00 2.75 -1.97; Pt 0.00 0.60 -3.86; Pt 1.39 -1.71 -3.23; Pt -1.39 -1.71 -3.23"}, "saddle of the descent by exchange": {"energy_over_the_terrace_site_eV": 0.15, "nearest_neighbours_A": "1 Pt at 2.39, 1 Pt at 2.45, 1 Pt at 2.67, 1 Pt at 2.78", "distance_beyond_the_edge's_row_A": -0.64, "height_over_the_edge's_row_A": 1.56, "most_displaced_atom_of_the_slab": "Pt, by 1.02 Å, with its neighbours 1 Zr at 2.39 Å", "adatom's_Bader_charge_e": 1.55, "adatom's_Hirshfeld_moment_muB": 0.0, "change_in_the_work_function_eV": -1.09, "adatom's_rough_share_of_the_motion_along_the_path": 0.3, "atoms_around_the_adatom_A": "Zr 0.00 0.00 0.00; Pt -1.07 -1.78 -1.18; Pt 0.87 1.43 -1.79; Pt 2.15 -0.95 -1.27; Pt -1.88 1.25 -1.61; Pt 0.78 -0.90 -3.54; Pt -3.51 -0.98 -1.31; Pt -1.94 -0.89 -3.60"}, "site at the step's foot": {"energy_over_the_terrace_site_eV": -1.486, "nearest_neighbours_A": "2 Pt at 2.56, 2 Pt at 2.66, 1 Pt at 2.72", "distance_beyond_the_edge's_row_A": 2.41, "height_over_the_edge's_row_A": 0.06, "most_displaced_atom_of_the_slab": "Pt, by 0.20 Å", "adatom's_Bader_charge_e": 1.66, "adatom's_Hirshfeld_moment_muB": 0.0, "change_in_the_work_function_eV": -0.73, "atoms_around_the_adatom_A": "Zr 0.00 0.00 0.00; Pt -1.46 0.03 -2.10; Pt 1.46 0.03 -2.10; Pt 1.40 2.21 -0.46; Pt -1.40 2.21 -0.46; Pt 0.00 -2.24 -1.54; Pt 0.00 2.40 -2.78; Pt -2.79 -2.28 -1.70; Pt 2.79 -2.28 -1.70"}, "saddle along the step's foot": {"energy_over_the_terrace_site_eV": -0.718, "nearest_neighbours_A": "1 Pt at 2.44, 2 Pt at 2.63, 1 Pt at 2.69", "distance_beyond_the_edge's_row_A": 2.99, "height_over_the_edge's_row_A": -0.09, "most_displaced_atom_of_the_slab": "Pt, by 0.30 Å", "adatom's_Bader_charge_e": 1.66, "adatom's_Hirshfeld_moment_muB": 0.0, "change_in_the_work_function_eV": -0.73, "adatom's_rough_share_of_the_motion_along_the_path": 0.83, "atoms_around_the_adatom_A": "Zr 0.00 0.00 0.00; Pt -0.01 0.69 -2.34; Pt 1.39 -1.64 -1.50; Pt -1.41 -1.64 -1.50; Pt -0.01 2.66 -0.44; Pt 2.79 0.63 -2.02; Pt -2.81 0.63 -2.02; Pt 2.76 2.85 -0.47; Pt -2.78 2.85 -0.47; Pt -0.01 -3.99 -1.25"}, "rearranged structure": {"energy_over_the_terrace_site_eV": -1.585, "nearest_neighbours_A": "1 Pt at 2.64, 2 Pt at 2.71, 1 Pt at 2.75, 1 Pt at 2.81, 2 Pt at 2.83, 1 Pt at 2.84", "distance_beyond_the_edge's_row_A": 0.25, "height_over_the_edge's_row_A": 0.12, "most_displaced_atom_of_the_slab": "Pt, by 2.84 Å, with its neighbours 1 Pt at 2.61, 1 Zr at 2.64, 1 Pt at 2.65, 1 Pt at 2.68, 1 Pt at 2.77 Å", "adatom's_Bader_charge_e": 1.76, "adatom's_Hirshfeld_moment_muB": 0.0, "change_in_the_work_function_eV": -0.39, "atoms_around_the_adatom_A": "Zr 0.00 0.00 0.00; Pt 1.50 -2.15 0.35; Pt -1.36 0.27 -2.33; Pt 1.36 0.27 -2.33; Pt -0.06 -2.08 -1.79; Pt 1.36 2.41 -0.48; Pt -2.82 0.19 -0.12; Pt -1.36 2.44 -0.49; Pt 2.84 0.14 -0.08; Pt -2.78 -2.06 -1.66; Pt 0.01 2.67 -2.86; Pt 2.87 -2.06 -1.87"}}, "clean_surface": {"work_function_eV": {"PBEsol": 5.7, "r²SCAN+rVV10": 5.69, "RPBE": 5.43}, "largest_Hirshfeld_moment_of_an_atom_muB": {"PBEsol": 0.0, "r²SCAN+rVV10": 0.25, "RPBE": 0.0}}, "free_atom": {"moment_muB": {"PBEsol": 4.0, "r²SCAN+rVV10": 4.0, "RPBE": 2.0}, "note": "Each is that method's lowest state, while the real atom has 2 unpaired electrons (by ASE's table)."}, "notes_on_the_results": {"doubts": ["The search met a structure in which the atom has gone beneath the surface, or displaced or reacted with its atoms, and which is 0.10 eV lower in PBEsol. So any barriers are those of a metastable adatom. In PBEsol that structure is the exchange's end.", "For the saddle of the descent by a hop, the program warned in r²SCAN+rVV10 that it couldn't confirm the electronic state as the lowest.", "The clean slab is magnetic in r²SCAN+rVV10 (up to 0.25 μB on an atom), but not in PBEsol and RPBE. That magnetism may be an error of the functional, which its values then carry."]}, "run_times": ["r²SCAN+rVV10 relaxation of a bulk metal in the DFT code (1 atoms): 10 s on 8 vCPUs (AMD EPYC).", "r²SCAN+rVV10 relaxation of a clean slab (80 atoms): 2,640 s on 16 vCPUs (AMD EPYC).", "PBEsol relaxation of a bulk metal in the DFT code (1 atoms): 7 s on 8 vCPUs (AMD EPYC).", "PBEsol relaxation of a clean slab, 2 runs (80 atoms): 131 to 319 s each on 16 vCPUs (AMD EPYC).", "search for sites and paths on the learned potential PET-MAD-S v1.6.0 (81 atoms): 630 s on 8 vCPUs (Intel Xeon).", "PBEsol single points that steer the search in the DFT code, 8 runs (81 atoms): 11 to 22 s each on one H100.", "search for sites and paths on the learned potential PET-OMAD-S v1.0.0, corrected to the DFT points so far, 3 runs (81 atoms): 138 to 411 s each on 8 vCPUs (AMD EPYC, Intel Xeon).", "PBEsol points that settle a minimum, and its search for lower states, in the DFT code, 5 runs (81 atoms): 36 to 54 s each on one H100.", "PBEsol points that settle a saddle, and its search for lower states, in the DFT code, 4 runs (81 atoms): 37 to 59 s each on one H100.", "PBEsol single point of a clean slab, with the search for lower states, in the DFT code (80 atoms): 296 s on 16 vCPUs (AMD EPYC).", "PBEsol states of a free atom in the DFT code (1 atoms): 100 s on 8 vCPUs (AMD EPYC).", "PBEsol single points for the adatom's vibrations in the DFT code, 6 runs (81 atoms): 21 to 36 s each on one H100.", "r²SCAN+rVV10 single point of a clean slab, with the search for lower states, in the DFT code (80 atoms): 978 s on 16 vCPUs (AMD EPYC).", "r²SCAN+rVV10 states of a free atom in the DFT code (1 atoms): 752 s on 8 vCPUs (AMD EPYC).", "r²SCAN+rVV10 points that settle a minimum, and its search for lower states, in the DFT code, 3 runs (81 atoms): 81 to 117 s each on one H100.", "r²SCAN+rVV10 points that settle a saddle, and its search for lower states, in the DFT code, 4 runs (81 atoms): 107 to 149 s each on one H100.", "RPBE relaxation of a bulk metal in the DFT code (1 atoms): 8 s on 8 vCPUs (AMD EPYC).", "RPBE relaxation of a clean slab, 2 runs (80 atoms): 104 to 449 s each on 16 vCPUs (AMD EPYC).", "RPBE single point of a clean slab, with the search for lower states, in the DFT code (80 atoms): 444 s on 16 vCPUs (AMD EPYC).", "RPBE states of a free atom in the DFT code (1 atoms): 22 s on 8 vCPUs (AMD EPYC).", "RPBE points that settle a minimum, and its search for lower states, in the DFT code, 3 runs (81 atoms): 34 to 45 s each on one H100.", "RPBE points that settle a saddle, and its search for lower states, in the DFT code, 4 runs (81 atoms): 41 to 52 s each on one H100."]}